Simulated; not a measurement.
{"formula": "Co2Si", "space_group": "Pnma", "property": "relaxed structure and ground state", "method": {"name": "r²SCAN", "program": "ABINIT 10.8.3", "in_general": "The crystal is relaxed with density functional theory in ABINIT, a plane-wave PAW code, using r²SCAN, a meta-GGA functional, with spin. DFT starts from a learned potential's guess (PET-MAD or PET-OMat) where that lies near the starting structure, and from the starting structure too where the guess goes far. A few collinear magnetic orders are tried wherever a moment survives, and the relaxation keeps the starting symmetry unless such an order lowers it. All this is at 0 K, for perfectly ordered crystals, without zero-point energy, spin–orbit coupling, a Hubbard U or long-range dispersion forces. ABINIT's PAW files are the JTH set, which was made with PBE.", "caveats": ["In our tests r²SCAN made most magnetic metals' net moments too large, a few by over half. A weak moment can be several times too large, and even a large one may not be real.", "r²SCAN puts the magnetic metals Cr, Fe and Co too low in energy beside many of their compounds, so one that has been made can seem unstable, most of all where that element is among its competing phases. In our tests, the formation energies of CoSb, Co₂P, Zr₂Co, HfCo₂, FeGe, FeSi and Cr₃Si lay about 0.1 to 0.2 eV per atom above measured ones, but those of Pt's alloys with Cr or Fe (CrPt₃, FePt, FePt₃ and Fe₃Pt) lay about as far below."]}, "notes": ["r²SCAN puts the magnetic metals Cr, Fe and Co too low in energy beside many of their compounds, so one that has been made can seem unstable, most of all where that element is among its competing phases. In our tests, the formation energies of CoSb, Co₂P, Zr₂Co, HfCo₂, FeGe, FeSi and Cr₃Si lay about 0.1 to 0.2 eV per atom above measured ones, but those of Pt's alloys with Cr or Fe (CrPt₃, FePt, FePt₃ and Fe₃Pt) lay about as far below.", "In our tests r²SCAN made most magnetic metals' net moments too large, a few by over half. A weak moment can be several times too large, and even a large one may not be real."], "values": {"volume_Å3_per_atom": 10.46, "density_g_per_cm3": 7.72, "formation_energy_eV_per_atom": -0.313, "band_gap_eV": 0.0, "magnetic_order": "ferromagnetic", "net_spin_moment_μB_per_formula_unit": 1.52, "largest_atomic_spin_moment_μB": 1.08}, "structure": {"cell": {"a": 4.859, "b": 3.707, "c": 6.968}, "sites": [["Co", "4c", 0.0351, 0.25, 0.2209], ["Co", "4c", 0.1728, 0.25, 0.5634], ["Si", "4c", 0.2017, 0.25, 0.896]], "relaxed_in": "r²SCAN", "starting_structure": "a measured one from the Crystallography Open Database", "before_relaxation": {"space_group": "Pnma", "cell": {"a": 4.918, "b": 3.738, "c": 7.109}, "sites": [["Co", "4c", 0.038, 0.25, 0.218], ["Co", "4c", 0.174, 0.25, 0.562], ["Si", "4c", 0.202, 0.25, 0.889]]}}, "measured": ["Measured at an unlisted temperature: a = 4.918 Å, b = 3.738 Å and c = 7.109 Å (Wyckoff, Crystal Structures, volume 1, 1963; COD 9009209). The relaxed volume is 4.0% smaller. In the measured cell, the relaxed fractional coordinates put every atom within 0.05 Å of its measured place."], "notes_on_the_results": {"notes": ["Relaxed Co₂Si: space group Pnma, 12 atoms in the primitive cell, 10.46 Å³ per atom, 7.72 g/cm³", "Neighbours: Co1 has 5 Si (2 at 2.33, 1 at 2.40 and 2 at 2.56 Å) and 8 Co at 2.46 to 2.65 Å. Co2 has 5 Si at 2.27 to 2.59 Å and 8 Co at 2.48 to 2.65 Å. Si has 10 Co at 2.27 to 2.59 Å. The shortest Si–Si distance is 3.06 Å.", "Formation energy: −0.313 eV per atom, from ferromagnetic fcc Co (space group Fm-3m, lower in r²SCAN than its usual form) and Si (space group Fd-3m).", "Magnetism: ferromagnetic, with a net moment of 1.52 μB per formula unit (μ₀M = 0.566 T). The moments within atomic spheres, whose radii are about 0.4 of each atom's shortest bond and so grow with it, are Co1 1.08, Co2 0.67, Si −0.05 μB.", "This is the lowest state found from 12 collinear starts (six more did not converge). On the structure relaxed from parallel spins, rougher runs with fewer k-points give the states these energies in meV per Co, by the share of pairs that are opposed: parallel, 0; none of Co1–Co1 at 2.46 Å, none of Co1–Co2 at 2.48 Å, half at 2.59 Å and none of Co2–Co2 at 3.56 Å, +18.1; none of Co1–Co1 at 2.46 Å, none of Co1–Co2 at 2.48 Å, half at 2.59 Å and all of Co2–Co2 at 3.56 Å, +18.6; all of Co1–Co1 at 2.46 Å, none of Co1–Co2 at 2.48 Å, half at 2.59 Å and all of Co2–Co2 at 3.56 Å (0.7 μB on Co), +51. With each relaxed and with the full k-points, the best other state lies 15.2 meV per Co higher. The list leaves out further states, from +43 up.", "Band gap (r²SCAN): none, so it is a metal. The density of states at the Fermi level, averaged over about 0.1 eV, is 0.47 per eV per atom. Its spin polarisation is 29%, in favour of the minority spin."]}, "run_times": {"this_calculation": ["ABINIT, r²SCAN single point, 19 runs: from 4.5 min (12 atoms, 210 k-points, light settings) to 7.6 h (24 atoms, 120 k-points, spin-polarised, light settings) on 16 vCPUs (AMD EPYC), summing to 42 h.", "The learned potential PET-OMat, finite-difference Hessian to precondition DFT's relaxation, 3 runs: from 9 s (12 atoms) to 16 s (24 atoms) on 4 vCPUs (AMD EPYC), summing to 41 s.", "ABINIT, r²SCAN relaxation, 3 runs (spin-polarised, 3 steps): from 24 min (12 atoms, 144 k-points) to 5.4 h (24 atoms, 96 k-points) on 16 vCPUs (AMD EPYC), summing to 11 h.", "ABINIT, r²SCAN single point, with its SCF unconverged, 4 runs (12 atoms, 210 k-points, spin-polarised, light settings): 2.8 to 3.8 h each on 16 vCPUs (AMD EPYC), summing to 14 h.", "ABINIT, check of an input that wasn't run, unfinished, 2 runs: 1 to 2 s each on 16 vCPUs (AMD EPYC).", "ABINIT, r²SCAN single point, unfinished, 4 runs (24 atoms, 120 k-points, spin-polarised, light settings): 8.0 h each on 16 vCPUs, summing to 32 h.", "ABINIT, r²SCAN single point with band energies (12 atoms, 360 k-points, bands at 180 k-points, spin-polarised): 89 min on 16 vCPUs (AMD EPYC).", "Together these used 1594 vCPU-hours."]}}